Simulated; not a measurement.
{"title": "the first reaction of Cl₂ near the Ge–Si back bond of (*Ge)(*Si)GeCl₂, on Si₀.₅Ge₀.₅(100)-(2×1), with one Cl on each dimer atom (after 1 Cl₂), at site 5", "sort": "an etchant's first reaction at a bond", "process": "chemical etching, by neutral molecules or atoms in a vacuum, with no ions, light or solvent", "equation": "the surface + Cl₂(g) → Cl (on its neighbour Ge46 and the site's own Ge54) + Cl (on the site's own Ge54), with the surface's Ge46–Ge54 parted", "notation": "A star marks an atom that is bound to the rest of the solid, a dot a dangling bond, and (g) one molecule or atom in the gas.", "surface": "Si₀.₅Ge₀.₅(100)-(2×1), with one Cl on each dimer atom. The surface had already been through (*Ge)(*Si)(*SiCl)GeCl + Cl₂(g) → (*Ge)(*Si)GeCl₂ + *SiCl₂. Each earlier step gave the lowest such product that a search found, whatever its barrier.", "molecules": ["Cl₂, chlorine"], "method": {"slab": "The slab was cut from the bulk crystal, with 7 atomic layers and an H-capped back. The lowest 2 layers and their H are held. For this record DFT relaxed all but the 32 held atoms of the slab's 82 (Ge₂₈Si₂₈H₁₆Cl₁₀), in a periodic cell of 11.07 by 11.07 Å at 90° (1.22 nm²) that is 27.5 Å high. The cell's sides and the held atoms' places were set beforehand, with our DFT code, another plane-wave PAW code.", "dft": "Plane-wave PAW DFT in VASP 6.6.1, with a cutoff of 500 eV, a 2×2 mesh of k-points shifted from Γ by 0.5 and 0.5 of a step, Gaussian smearing of 0.01 eV and a dipole correction. Each gas is one molecule in a box, at the same cutoff. The PAW datasets are VASP's Cl_h, Ge_GW, Ge_d, H_GW and Si, whose projectors are applied in real space on slabs. Of an element's two, the one with the d shell as valence is for its atoms in the bonds that the search named, those that leave, those bound to N, O or F before the step, and a gas's. Structures were converged on r²SCAN+rVV10's own forces, to 0.03 eV/Å unless a doubt says otherwise, by our optimiser, in which a learned potential only chooses the next point. Each energy is then a single point from a fresh start, with its total moment held at a whole number. Where a closed shell on a slab had orbitals that polarise easily, or a narrow gap, a start with opposed moments was tried too, and a triplet if that won, if the gap was narrow or, in r²SCAN+rVV10, if one atom had filled and empty levels close together. A molecule with a small gap was tried at other total moments. Other methods began from r²SCAN+rVV10's moments, and on a slab kept an open shell's total. The lowest state is given, and that search can miss a lower one. The values in HSE06-D3(BJ), rev-vdW-DF2 and RPBE are such single points on r²SCAN+rVV10's structures, and not those methods' own minima or saddles. RPBE has no dispersion term, so can put a state that dispersion binds, as it does a large adsorbed molecule, far too high. Short launches in RPBE start each run, seed its spins, and print the charges of r²SCAN+rVV10's orbitals, which they then hold still. Their energies and forces, of which VASP can warn, aren't used. HSE06's exact exchange is on VASP's coarser grid (PRECFOCK = Fast), which by an estimate puts about 1% of such cases off by 0.02 to 0.05 eV, or over 10% of a small value.", "search": "Paths were searched with the potential PET-MAD (PET-MAD-S 1.6, learned from r²SCAN without spin), with D3(BJ) added. From 3 choices of reacting atoms it relaxed 112 poses with the bonds half made, tried to climb from 19 of them to saddles, and drove the bonds from 10 other starts, and found 10 paths, repeats included. The choices were of these sorts: end on; side on. 4 of the lowest paths were then tried in DFT. The record gives one that runs downhill from the gas if there is one, and otherwise the lowest, preferring those without side reactions. Each saddle has a negative curvature in DFT, and was followed down on both sides. A lower path, or another reaction altogether, may exist. Any barrier between the gas and the path's start wasn't searched for in DFT. Beside those counts, a second search from 40 new starts, with another learned potential, offered DFT no further path. Paths that begin after some other reaction were refused.", "clusters": "A value “on a cluster” is the slab's in HSE06-D3(BJ), plus the named method's less HSE06-D3(BJ)'s on H12Cl4Ge4Si2, which is cut from each structure around the reacting atoms, with H on its 12 cut bonds. A gas is its own cluster. Those runs are PySCF's, all-electron and scalar-relativistic (X2C), with density fitting and no counterpoise correction. The functionals are in x2c-TZVPPall with added diffuse functions, and the VV10 and rVV10 terms are evaluated on densities that were converged without them. Whatever the cluster leaves out, such as most of a molecule's binding by dispersion, stays the hybrid's. As a test of the cut, the change from r²SCAN+rVV10 to HSE06-D3(BJ) in the barrier differs by 0.03 eV between cluster and slab, or 5% of that value. In six steps of deposition, ωB97M-V's values on a cluster lay a mean 0.07 eV (6%) from its values on the whole slab in our DFT code, mostly binding more, and 0.19 eV (25%) for one adsorption.", "zero_point_terms": "They are harmonic, from the vibrations of 7 atoms at and around the reacting bonds, with all the others held. DFT's are from central differences of 0.03 Å, which soften the turning of an X–H, so that a free H₂'s or HF's reads up to about 200i cm⁻¹. "}, "known_errors": ["Where 17 saddles from the same search were set against experiments, mostly for small molecules on silicon and metals, r²SCAN+rVV10's energy from the gas was off by 0.38 eV on average (70% of their mean size), and too low in 16. Against seven measured activation energies of eliminations from silanes, halodisilanes and germanes in the gas, r²SCAN+rVV10 with zero-point terms was off by 0.18 eV on average (8%), and missed our mark on the changes between like reactions (0.28 eV off, or about 100% of their mean size). On those molecules ωB97M-V (7%) and CCSD(T) (5%) met our marks. The highest step of one atom's removal didn't predict the measured activation energies of eight whole etches of Si and SiO₂, and missed our mark. Three of those, all by halogens or their atoms, had a stage for which no path to a stable product was found, and the other five were off by 0.8 eV on average (about 80%). These checks, and any counts of repeated searches, are from calculations in our DFT code, another code. The quickest 26 of 28 steps that were searched afresh in both codes had the same sort of outcome, though in one a search found only a part of the path. Their r²SCAN+rVV10 barriers and other energies differed by a mean 0.018 eV (under 2%), and by at most 0.05 eV but for two reaction energies (0.13 and 0.28 eV), whose searches probably found different products. The other 2 weren't compared.", "In a random 44 steps with a whole barrier, a harder search from another seed moved that by a mean 0.04 eV (3%), and lowered no highest saddle by over 0.05 eV, but in two it found only a barrier 0.3 or 0.5 eV (5 or 48%) higher. Of eight with a partial or stray path, it lowered one by 1.05 eV (75% of those barriers' mean). Of 11 with no barrier, it gave a saddle in one. ", "Energies are electronic ones, extrapolated to no smearing, with no zero-point, thermal or entropy terms and no spin–orbit coupling. They hold for this slab and coverage, and the slab's size wasn't varied for this case.", "A surface that earlier steps prepared may not be in its lowest form. ", "Only this bond was searched, so the etchant may react more easily at another. "], "doubts": ["The alloy is one random arrangement, with each layer half Ge and every dimer Si–Ge, whereas Ge gathers at a real face.", "Some of these results are doubtful; see the notes after them."], "reacting_bonds": {"mechanism_searched": "A search for the cleavage of just this bond found no path from the whole etchant and surface. So this one asked only for one Cl–Cl bond's parting beside it, and the equation tells what followed.", "how_the_search_began": "end on", "bonds_to_break": ["Cl83–Cl84"], "pairs_that_the_search_drew_together": ["Ge54–Cl83"]}, "outcome": "One saddle was found on the path.", "values": [{"quantity": "barrier", "definition": "The energy of the saddle less that of the adsorbed complex. The path itself starts 0.19 eV above the latter, and no barrier between those two was calculated.", "eV": {"r²SCAN+rVV10": 0.56, "HSE06-D3(BJ)": 0.69, "rev-vdW-DF2": 0.47, "RPBE": 1.19, "ωB97M-V on a cluster": 0.9}, "agreement": "The slab's 3 methods with dispersion span 0.22 eV, or 39% of r²SCAN+rVV10's value.", "zero_point_term_to_add_eV": {"r²SCAN+rVV10": 0.0}}, {"quantity": "saddle's energy from the gas", "definition": "The energy of the saddle less that of the reactants apart. It's negative where the saddle lies below the gas's level.", "eV": {"r²SCAN+rVV10": 0.34, "HSE06-D3(BJ)": 0.49, "rev-vdW-DF2": 0.25, "RPBE": 1.3, "ωB97M-V on a cluster": 0.72}, "agreement": "The slab's 3 methods with dispersion agree on the sign, and span 0.24 eV, or 71% of r²SCAN+rVV10's value. RPBE, without dispersion, has the same sign as r²SCAN+rVV10.", "zero_point_term_to_add_eV": {"r²SCAN+rVV10": 0.02}}, {"quantity": "reverse barrier", "definition": "The energy of the saddle less that of the path's end.", "eV": {"r²SCAN+rVV10": 2.26, "HSE06-D3(BJ)": 2.24, "rev-vdW-DF2": 1.94, "RPBE": 1.85, "ωB97M-V on a cluster": 2.58}, "agreement": "The slab's 3 methods with dispersion span 0.32 eV, or 14% of r²SCAN+rVV10's value.", "zero_point_term_to_add_eV": {"r²SCAN+rVV10": -0.02}}, {"quantity": "largest rise", "definition": "Each method's own largest rise from one state to a later one, between the reactants and the products, among the states that it calculated. In r²SCAN+rVV10 it's from the adsorbed complex to the saddle.", "eV": {"r²SCAN+rVV10": 0.56, "HSE06-D3(BJ)": 0.69, "rev-vdW-DF2": 0.47, "RPBE": 1.3, "ωB97M-V on a cluster": 0.9}, "agreement": "The slab's 3 methods with dispersion span 0.22 eV, or 39% of r²SCAN+rVV10's value.", "zero_point_term_to_add_eV": {"r²SCAN+rVV10": 0.0}}, {"quantity": "adsorption energy", "definition": "The energy of the adsorbed complex less that of the reactants apart. It's negative where the gas binds, before it reacts. Only places near the reacting sites were searched.", "eV": {"r²SCAN+rVV10": -0.22, "HSE06-D3(BJ)": -0.2, "rev-vdW-DF2": -0.22, "RPBE": 0.11, "ωB97M-V on a cluster": -0.17}, "agreement": "The slab's 3 methods with dispersion agree on the sign, and span 0.02 eV, or 9% of r²SCAN+rVV10's value. RPBE, without dispersion, has the opposite sign to r²SCAN+rVV10.", "zero_point_term_to_add_eV": {"r²SCAN+rVV10": 0.02}}, {"quantity": "reaction energy", "definition": "The energy of the path's end less that of the reactants apart. It's negative where the step releases energy. The product is the minimum in which this path ends, and may not be the lowest.", "eV": {"r²SCAN+rVV10": -1.93, "HSE06-D3(BJ)": -1.75, "rev-vdW-DF2": -1.69, "RPBE": -0.55, "ωB97M-V on a cluster": -1.85}, "agreement": "The slab's 3 methods with dispersion agree on the sign, and span 0.24 eV, or 12% of r²SCAN+rVV10's value. RPBE, without dispersion, has the same sign as r²SCAN+rVV10.", "zero_point_term_to_add_eV": {"r²SCAN+rVV10": 0.04}}], "rate_constants": {"about": "log₁₀ of rates in s⁻¹ over one saddle at one site, by harmonic transition-state theory. Each takes its method's energies, and r²SCAN+rVV10's quantum vibrations of the atoms that the zero-point terms cover, with those under 50 cm⁻¹ raised to that. The spread is that of the methods with dispersion. It isn't the whole error, since tunnelling, other paths, anharmonic motion and the other atoms' entropy are left out. None is given where a barrier is too low for the theory, or from a molecule that the method binds by under 3kT. They haven't been checked against measurements, and aren't rates of growth or etching.", "tables": [{"of": "From the gas over the saddle. It's for a free site and an ideal gas at 1 Torr, and holds while adsorbed molecules mostly desorb again. None is given where they would mostly fill the site.", "rates": [{"celsius": 25, "log10_per_second": {"r²SCAN+rVV10": -4.2, "HSE06-D3(BJ)": -6.7, "rev-vdW-DF2": -2.7, "RPBE": -20.5, "ωB97M-V on a cluster": -10.7}, "spread_in_decades": 8.0}, {"celsius": 250, "log10_per_second": {"r²SCAN+rVV10": -1.4, "HSE06-D3(BJ)": -2.9, "rev-vdW-DF2": -0.6, "RPBE": -10.7, "ωB97M-V on a cluster": -5.1}, "spread_in_decades": 4.5}, {"celsius": 600, "log10_per_second": {"r²SCAN+rVV10": 0.2, "HSE06-D3(BJ)": -0.6, "rev-vdW-DF2": 0.7, "RPBE": -5.3, "ωB97M-V on a cluster": -2.0}, "spread_in_decades": 2.7}]}, {"of": "From the adsorbed complex over the saddle. The molecule can desorb instead, so this doesn't rank gases by how readily they react.", "rates": [{"celsius": 25, "log10_per_second": {"r²SCAN+rVV10": 2.3, "HSE06-D3(BJ)": 0.1, "rev-vdW-DF2": 3.8, "RPBE": null, "ωB97M-V on a cluster": -3.4}, "spread_in_decades": 7.2}, {"celsius": 250, "log10_per_second": {"r²SCAN+rVV10": 6.4, "HSE06-D3(BJ)": 5.1, "rev-vdW-DF2": 7.2, "RPBE": null, "ωB97M-V on a cluster": 3.1}, "spread_in_decades": 4.1}]}, {"of": "Backwards from the path's end over the saddle.", "rates": [{"celsius": 25, "log10_per_second": {"r²SCAN+rVV10": -25.1, "HSE06-D3(BJ)": -24.7, "rev-vdW-DF2": -19.6, "RPBE": -18.2, "ωB97M-V on a cluster": -30.4}, "spread_in_decades": 10.8}, {"celsius": 250, "log10_per_second": {"r²SCAN+rVV10": -8.7, "HSE06-D3(BJ)": -8.4, "rev-vdW-DF2": -5.5, "RPBE": -4.7, "ωB97M-V on a cluster": -11.7}, "spread_in_decades": 6.2}, {"celsius": 600, "log10_per_second": {"r²SCAN+rVV10": 0.1, "HSE06-D3(BJ)": 0.2, "rev-vdW-DF2": 1.9, "RPBE": 2.4, "ωB97M-V on a cluster": -1.8}, "spread_in_decades": 3.7}]}]}, "states": {"about": "All of these are r²SCAN+rVV10's, unless a key names another method. An atom's number is its place in the cell, and a bonded neighbour is any atom within about 1.3 times the sum of the covalent radii, which at a saddle can be a mere contact. Energies count from the surface before the step, with any arriving gas far away. An imaginary wavenumber is from DFT's curvature along a direction that the optimiser's model gave, so its size is roughly a lower limit. A slab's gap and edges are those of the whole thin slab at its k-points, surface states and underside included, so they aren't the material's own. Those points omit Γ, so they can overstate even the slab's gap, and serve only to compare states. Where a molecule has no bound empty level, its LUMO is a state of its box. The dipole is the whole cell's, and is positive where its positive end is on top. Bader's charges are left out where their basins were doubtful, and on a slab with covalent bonds between like atoms, where their signs can mislead. Hirshfeld's are on another scale, and are usually several times smaller. ", "in_order": [{"state": "the surface before the step", "is": "a minimum", "bonded_neighbours_Å": {"Ge54": "Cl81 2.18, Cl78 2.27, Si43 2.44, Ge46 2.52"}, "hirshfeld_charges_e": {"Ge54": 0.22}, "gap_eV": {"r²SCAN+rVV10": 1.43, "HSE06-D3(BJ)": 1.84}, "band_edges_from_the_vacuum_eV": {"r²SCAN+rVV10": {"highest_filled": -6.28, "lowest_empty": -4.85}, "HSE06-D3(BJ)": {"highest_filled": -6.55, "lowest_empty": -4.7}}, "dipole_e_Å": -0.9}, {"state": "the arriving gas", "is": "a molecule of Cl₂", "lengths_Å": {"Cl83–Cl84": 1.99}, "bonded_neighbours_Å": {"Cl83": "Cl84 1.99", "Cl84": "Cl83 1.99"}, "hirshfeld_charges_e": {"Cl83": 0.0, "Cl84": 0.0}, "homo_lumo_gap_eV": {"r²SCAN+rVV10": 3.5, "HSE06-D3(BJ)": 4.8}}, {"state": "the adsorbed complex", "is": "a minimum off the path, the lowest that was found with the gas whole, which may lie at another site", "energy_eV": -0.22, "lengths_Å": {"Cl83–Cl84": 2.0, "Cl83–Cl81": 3.05, "Cl83–Cl82": 3.47}, "bonded_neighbours_Å": {"Cl81": "Ge54 2.20", "Cl82": "Si55 2.06", "Cl83": "Cl84 2.00", "Cl84": "Cl83 2.00"}, "hirshfeld_charges_e": {"Cl81": -0.12, "Cl82": -0.03, "Cl83": -0.01, "Cl84": -0.02}, "gap_eV": {"r²SCAN+rVV10": 1.41, "HSE06-D3(BJ)": 1.83}, "dipole_e_Å": -0.97}, {"state": "the path's start", "is": "a minimum", "energy_eV": -0.03, "lengths_Å": {"Cl83–Cl84": 2.0, "Ge54–Cl83": 4.17}}, {"state": "the saddle", "is": "a saddle", "energy_eV": 0.34, "lengths_Å": {"Cl83–Cl84": 2.09, "Ge54–Cl83": 2.65}, "bonded_neighbours_Å": {"Ge54": "Cl78 2.19, Cl81 2.21, Cl83 2.65, Si43 2.38, Ge46 2.73", "Cl83": "Cl84 2.09, Ge54 2.65", "Cl84": "Cl83 2.09"}, "hirshfeld_charges_e": {"Ge54": 0.19, "Cl83": 0.03, "Cl84": -0.04}, "gap_eV": {"r²SCAN+rVV10": 1.07, "HSE06-D3(BJ)": 1.55}, "dipole_e_Å": -0.93}, {"state": "the path's end", "is": "a minimum", "energy_eV": -1.93, "lengths_Å": {"Cl83–Cl84": 3.15, "Ge54–Cl83": 2.78}, "bonded_neighbours_Å": {"Ge54": "Cl84 2.18, Cl78 2.18, Cl81 2.19, Cl83 2.78, Si43 2.53", "Cl83": "Ge46 2.24, Ge54 2.78", "Cl84": "Ge54 2.18"}, "hirshfeld_charges_e": {"Ge54": 0.25, "Cl83": -0.07, "Cl84": -0.14}, "gap_eV": {"r²SCAN+rVV10": 1.54, "HSE06-D3(BJ)": 1.98}, "dipole_e_Å": -1.06, "other_bonds_since_the_reactants": "Ge46–Cl83 and Ge54–Cl84 formed, and Ge46–Ge54 parted"}]}, "structures": {"about": "Positions in Å of the reacting groups and the atoms that hold them, with the vacuum along +z. The minima and saddles are r²SCAN+rVV10's. The slab is periodic in its plane, so two bonded atoms may be printed a cell apart.", "the path's start": "Si43 4.31 9.82 13.70; Ge46 1.27 7.07 14.05; Ge54 2.88 8.63 15.14; Cl78 4.11 7.25 16.24; Cl81 2.79 10.19 16.72; Cl83 2.62 6.68 18.81; Cl84 1.47 6.18 20.37", "the saddle": "Si43 4.25 9.86 13.72; Ge46 1.36 6.96 14.19; Ge54 3.17 8.61 15.43; Cl78 5.16 8.02 16.13; Cl81 2.95 10.16 16.98; Cl83 2.34 6.66 17.01; Cl84 2.55 5.95 18.97", "the path's end": "Si43 4.18 9.87 14.22; Ge46 1.23 6.69 13.73; Ge54 3.63 9.15 16.58; Cl78 5.74 8.69 16.84; Cl81 3.12 11.03 17.59; Cl83 2.97 6.87 15.13; Cl84 2.84 7.84 18.13"}, "notes_on_the_results": {"doubts": ["The layer is crowded, with a Cl of the reacting atom 3.04 Å from another atom's, and the energies include that strain or its relief.", "By the path's end, Ge46–Ge54 parted too. The search didn't ask for that, and the energies include it."]}, "run_times": ["search for the lowest product with the learned potential PET-MAD and D3(BJ), 2 runs (82 to 84 atoms): 161 to 259 s each on 16 vCPUs (AMD EPYC).", "relaxations with the learned potential PET-MAD and D3(BJ) (82 atoms): 155 s on 8 vCPUs (AMD EPYC).", "search for the step's paths with the learned potential PET-MAD and D3(BJ), 2 runs (84 atoms): 1,936 to 3,331 s each on 16 vCPUs (AMD EPYC).", "starts for a second search with the learned potential PET-MAD and D3(BJ), 2 runs (84 atoms): 258 to 263 s each on 8 vCPUs (AMD EPYC).", "searches for saddles and their ends with a learned potential, and not DFT, 2 runs (84 atoms): 37 to 100 s each on one shared H100.", "single points of a molecule or a capped cluster in HSE06-D3(BJ), ωB97M-V, r²SCAN+rVV10, in a triple-zeta basis, in PySCF, 4 runs (20 to 22 atoms): 159 to 364 s each on 16 vCPUs (AMD EPYC).", "single points of a molecule or a capped cluster in HSE06-D3(BJ), ωB97M-V, r²SCAN+rVV10, in a triple-zeta basis, in PySCF (2 atoms): 11 s on 8 vCPUs (Intel Xeon).", "search for open lines to the bond with the learned potential PET-MAD and D3(BJ) (84 atoms): 582 s on 16 vCPUs (AMD EPYC).", "search for an intact product with the learned potential PET-MAD and D3(BJ) (84 atoms): 526 s on 16 vCPUs (AMD EPYC)."]}